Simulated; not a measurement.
{"layers_of": "I", "formula": "I", "series": "Only the coverage changes.", "face": "Co(0001)", "about": "Part of a network of reactions for the thermal atomic layer deposition of Co on itself. The slab was cut from the crystal at rev-vdW-DF2's lattice (a = 2.478, c = 4.003 Å), and is 6.0 Å thick, with its lowest 50% of atoms held. It's a magnet in rev-vdW-DF2, with up to 1.7 μB on an atom, and the learned potentials that proposed its structures take no spin. In rev-vdW-DF2's tests of this slab with Cl, CO and an adatom, a finer k-mesh than the energies' moved an energy of adsorption by up to 0.02 eV (1.2%), a wider cell (where the site was the same) by 0.01 eV (0.7%), and more held layers by 0.02 eV (0.9%), where the percentages are of those energies' mean size. r²SCAN+rVV10 makes the clean slab a stronger magnet than rev-vdW-DF2 does (1.80 μB an atom against 1.67), and can stand apart on it: counted from CH₄ and H₂, it puts a C atom 0.67 eV higher, against at most 0.13 on the pure metals without spin.", "method": "Plane-wave PAW DFT in our DFT code. rev-vdW-DF2 made the structures and vibrations, from starts that learned potentials proposed, and r²SCAN+rVV10, optB88-vdW and RPBE are single points on those structures. optB88-vdW is close kin to rev-vdW-DF2, so their agreement shows little. RPBE has no dispersion, so it binds large fragments too weakly, to the slab and to each other. A star marks what is adsorbed. Energies are electronic, with no zero-point energy unless they say so. PET-MAD ran with D3 dispersion. The slab is Co64, with its lowest 32 atoms held, in a cell of 0.85 nm² by 22.5 Å, with a dipole correction. Its k-mesh is 2×2 shifted for structures and 3×3 shifted for energies, which are extrapolated from a Gaussian smearing of 0.2 eV. Each energy had a search for lower electronic states. rev-vdW-DF2's also tested for a magnet, and the other methods have spin only where it found one. Each layer is the lowest that was found with every copy whole and touching the slab, and with no atom of the slab over about 1.8 Å from its site. It has to repeat with the cell, so an order that doesn't fit is missed. Copies may not come within bonding distance, of about 1.25 single bonds, except by metal, Si or B atoms, or as bare P. Nothing here tests a layer against breaking up, or against a compound of the film.", "known_errors": ["Against 9 binding energies of H, O and small molecules on Ru, Rh and Ir, derived from measurements, the mean absolute error was 0.33 eV (29% of the mean size) in rev-vdW-DF2, 0.49 (43%) in r²SCAN+rVV10, 0.33 (29%) in optB88-vdW and 0.29 (25%) in RPBE. In rev-vdW-DF2, all of them were too strong. RPBE's error is mostly that of NH₃ and two alkanes, which it binds too weakly or not at all. In rev-vdW-DF2, 7 differences between them of over 0.2 eV (0.61 on average) were 25% off, and 100% had the right sign. So rev-vdW-DF2 missed our pass mark (0.2 eV and 25%, with differences under 50% off and 85% right in sign). Trends between faces are barely tested. No measured case had a halogen, a precursor or a large ligand, or was on Mo or a compound.", "Against the 7 densest layers seen in vacuum on Ru and Rh, the mean absolute error was 0.10 of a layer (17% of the mean size) in rev-vdW-DF2, 0.14 (23%) in r²SCAN+rVV10, 0.10 (17%) in optB88-vdW and 0.08 (14%) in RPBE. Ours end where one more molecule binds by under 30 kT, partly at assumed temperatures, and Cl's and Br's were 56% and 31% too dense in rev-vdW-DF2, though slow sticking may limit the measured ones. Against 2 measured falls of binding with coverage on Ru, the mean absolute error was 0.18 eV (41% of the mean size) in rev-vdW-DF2, 0.15 (34%) in r²SCAN+rVV10, 0.18 (40%) in optB88-vdW and 0.07 (16%) in RPBE. So rev-vdW-DF2 met our pass mark (20% in the layers, and 0.2 eV and 50% in the falls). No measured case was of a large ligand, or on Mo or a compound.", "For 42 random fragments and faces, a search twice as long from another seed differed by 0.010 eV a copy on average over 216 counts (4% of their mean change with coverage), and 0.24 at worst, where no atom of the slab had moved by over 0.8 Å. Where one had, it was 0.037 eV a copy on average over 69 counts (11% of their mean change with coverage), and 0.23 at worst.", "In 54 random cases with no spin in the narrower cells, VASP's r²SCAN+rVV10 gave the changes in a copy's mean energy with coverage within 0.011 eV of this program's on average (2.4% of their mean size), and 0.05 eV at worst."], "search": "At each count the learned potential PET-MAD began 64 to 80 relaxations, of ordered and random arrangements and of changes to the lowest. Another learned potential also ranked the lowest, with short anneals. DFT relaxed up to 4 of each count, and a lower one may exist.", "reaction": "½ I2(g) → I*", "how_to_read": "A further copy's energy is the mean for those added since the row before. Structures have z from the clean slab's highest atom. Only the last listed copy vibrates, with everything else still, and it needn't be a typical one.", "clean_face_in_rev-vdW-DF2": {"sides_Å": [[9.91, 0.0], [-4.96, 8.58]], "repeats_of_its_smallest_cell": 16, "work_function_eV": 5.21, "highest_atoms_Å": "Co 0.00 1.43 -1.94; Co -1.24 3.57 -1.94; Co -2.48 5.72 -1.94; Co -3.72 7.87 -1.94; Co 2.48 1.43 -1.94; Co 1.24 3.57 -1.94; Co 0.00 5.72 -1.94; Co -1.24 7.87 -1.94; Co 4.96 1.43 -1.94; Co 3.72 3.57 -1.94; Co 2.48 5.72 -1.94; Co 1.24 7.87 -1.94; Co 7.44 1.43 -1.94; Co 6.20 3.58 -1.94; Co 4.96 5.72 -1.94; Co 3.72 7.87 -1.94; Co 1.24 0.71 0.00; Co 0.00 2.86 0.00; Co -1.24 5.01 0.00; Co -2.48 7.15 0.00; Co 3.72 0.72 0.00; Co 2.47 2.86 0.00; Co 1.24 5.01 0.00; Co 0.00 7.15 0.00; Co 6.19 0.71 0.00; Co 4.95 2.86 0.00; Co 3.72 5.01 0.00; Co 2.48 7.15 0.00; Co 8.67 0.71 0.00; Co 7.43 2.86 0.00; Co 6.19 5.01 0.00; Co 4.95 7.15 0.00"}, "layers": [{"copies": 1, "per_nm²": 1.2, "each_further_copy_eV": {"rev-vdW-DF2": -2.14, "r²SCAN+rVV10": -2.38, "optB88-vdW": -2.1, "RPBE": -1.57, "range": "0.81 eV, 40% of their mean size (0.28 eV without RPBE)", "signs": "agree"}, "in_rev-vdW-DF2": {"copies_by_their_bonds": {"I to 3 Co": 1}, "bonds_to_the_slab_Å": {"I–Co": "2.62"}, "mean_bader_charge_e": -0.23, "work_function_eV": 4.91, "moment_of_the_cell_μB": {"clean": 106.89, "with_it": 106.66}, "largest_move_of_a_slab_atom_Å": 0.06, "the_last_copy's_wavenumbers_cm-1": "54 54 122", "structure_Å": "I 7.44 1.43 2.20"}}, {"copies": 2, "per_nm²": 2.4, "each_further_copy_eV": {"rev-vdW-DF2": -2.13, "r²SCAN+rVV10": -2.26, "optB88-vdW": -2.1, "RPBE": -1.49, "range": "0.77 eV, 39% of their mean size (0.16 eV without RPBE)", "signs": "agree"}, "mean_of_all_copies_eV": {"rev-vdW-DF2": -2.13, "r²SCAN+rVV10": -2.32, "optB88-vdW": -2.1, "RPBE": -1.53}, "in_rev-vdW-DF2": {"copies_by_their_bonds": {"I to 3 Co": 2}, "bonds_to_the_slab_Å": {"I–Co": "2.61 to 2.63"}, "to_the_nearest_other_copy_Å": "4.96", "mean_bader_charge_e": -0.24, "work_function_eV": 4.72, "moment_of_the_cell_μB": {"clean": 106.89, "with_it": 106.3}, "largest_move_of_a_slab_atom_Å": 0.05, "the_last_copy's_wavenumbers_cm-1": "52 55 120", "structure_Å": "I 8.67 2.13 2.20; I 3.72 2.13 2.20"}}, {"copies": 3, "per_nm²": 3.5, "each_further_copy_eV": {"rev-vdW-DF2": -2.17, "r²SCAN+rVV10": -2.32, "optB88-vdW": -2.14, "RPBE": -1.51, "range": "0.81 eV, 40% of their mean size (0.18 eV without RPBE)", "signs": "agree"}, "mean_of_all_copies_eV": {"rev-vdW-DF2": -2.14, "r²SCAN+rVV10": -2.32, "optB88-vdW": -2.11, "RPBE": -1.53}, "in_rev-vdW-DF2": {"copies_by_their_bonds": {"I to 3 Co": 3}, "bonds_to_the_slab_Å": {"I–Co": "2.62 to 2.63"}, "to_the_nearest_other_copy_Å": "4.95", "mean_bader_charge_e": -0.25, "work_function_eV": 4.61, "moment_of_the_cell_μB": {"clean": 106.89, "with_it": 106.06}, "largest_move_of_a_slab_atom_Å": 0.03, "the_last_copy's_wavenumbers_cm-1": "52 53 118", "structure_Å": "I 6.19 6.44 2.20; I 3.72 2.15 2.21; I 1.24 6.44 2.20"}}, {"copies": 4, "per_nm²": 4.7, "each_further_copy_eV": {"rev-vdW-DF2": -2.19, "r²SCAN+rVV10": -2.36, "optB88-vdW": -2.16, "RPBE": -1.5, "range": "0.86 eV, 42% of their mean size (0.20 eV without RPBE)", "signs": "agree"}, "mean_of_all_copies_eV": {"rev-vdW-DF2": -2.15, "r²SCAN+rVV10": -2.33, "optB88-vdW": -2.12, "RPBE": -1.52}, "in_rev-vdW-DF2": {"copies_by_their_bonds": {"I to 3 Co": 4}, "bonds_to_the_slab_Å": {"I–Co": "2.63"}, "to_the_nearest_other_copy_Å": "4.95", "mean_bader_charge_e": -0.25, "work_function_eV": 4.55, "moment_of_the_cell_μB": {"clean": 106.89, "with_it": 105.86}, "largest_move_of_a_slab_atom_Å": 0.04, "the_last_copy's_wavenumbers_cm-1": "51 52 117", "structure_Å": "I 2.48 4.29 2.21; I 4.96 8.58 2.21; I 4.96 0.00 2.21; I -2.48 4.29 2.21"}}, {"copies": 5, "per_nm²": 5.9, "each_further_copy_eV": {"rev-vdW-DF2": -1.12, "r²SCAN+rVV10": -1.34, "optB88-vdW": -1.06, "RPBE": -0.32, "range": "1.02 eV, 106% of their mean size (0.28 eV without RPBE)", "signs": "agree"}, "mean_of_all_copies_eV": {"rev-vdW-DF2": -1.95, "r²SCAN+rVV10": -2.13, "optB88-vdW": -1.91, "RPBE": -1.28}, "in_rev-vdW-DF2": {"copies_by_their_bonds": {"I to 3 Co": 5}, "bonds_to_the_slab_Å": {"I–Co": "2.53 to 2.85"}, "to_the_nearest_other_copy_Å": "3.68 to 3.83", "mean_bader_charge_e": -0.25, "work_function_eV": 4.6, "moment_of_the_cell_μB": {"clean": 106.89, "with_it": 106.6}, "largest_move_of_a_slab_atom_Å": 0.11, "the_last_copy's_wavenumbers_cm-1": "53 77 118", "structure_Å": "I -3.58 6.56 2.22; I 2.46 4.49 2.21; I -1.26 3.53 2.22; I 7.89 -0.25 2.21; I 4.60 1.41 2.24"}}, {"copies": 6, "per_nm²": 7.1, "each_further_copy_eV": {"rev-vdW-DF2": -0.75, "r²SCAN+rVV10": -0.91, "optB88-vdW": -0.68, "RPBE": 0.15, "range": "1.06 eV, 170% of their mean size (0.23 eV without RPBE)", "signs": "differ, but only by RPBE's"}, "mean_of_all_copies_eV": {"rev-vdW-DF2": -1.75, "r²SCAN+rVV10": -1.93, "optB88-vdW": -1.71, "RPBE": -1.04}, "in_rev-vdW-DF2": {"copies_by_their_bonds": {"I to 3 Co": 6}, "bonds_to_the_slab_Å": {"I–Co": "2.54 to 2.82"}, "to_the_nearest_other_copy_Å": "3.63", "mean_bader_charge_e": -0.24, "work_function_eV": 4.56, "moment_of_the_cell_μB": {"clean": 106.89, "with_it": 107.03}, "largest_move_of_a_slab_atom_Å": 0.11, "the_last_copy's_wavenumbers_cm-1": "71 91 115", "structure_Å": "I -1.67 6.40 2.22; I 10.10 0.39 2.22; I 1.00 3.93 2.23; I 4.77 5.33 2.24; I 3.97 1.79 2.22; I 1.67 7.90 2.24"}}, {"copies": 7, "per_nm²": 8.2, "each_further_copy_eV": {"rev-vdW-DF2": -0.77, "r²SCAN+rVV10": -0.83, "optB88-vdW": -0.75, "RPBE": 0.1, "range": "0.93 eV, 152% of their mean size (0.08 eV without RPBE)", "signs": "differ, but only by RPBE's"}, "mean_of_all_copies_eV": {"rev-vdW-DF2": -1.61, "r²SCAN+rVV10": -1.77, "optB88-vdW": -1.57, "RPBE": -0.88}, "in_rev-vdW-DF2": {"copies_by_their_bonds": {"I to 3 Co": 6, "I to 1 Co": 1}, "bonds_to_the_slab_Å": {"I–Co": "2.52 to 2.77"}, "to_the_nearest_other_copy_Å": "3.56 to 3.73", "mean_bader_charge_e": -0.22, "work_function_eV": 4.66, "moment_of_the_cell_μB": {"clean": 106.89, "with_it": 107.13}, "largest_move_of_a_slab_atom_Å": 0.12, "the_last_copy_is_bonded": "I to 3 Co", "the_last_copy's_wavenumbers_cm-1": "81 91 116", "structure_Å": "I -2.47 7.15 2.56; I 9.66 1.10 2.23; I 6.61 3.52 2.23; I 0.25 4.62 2.22; I 3.88 6.06 2.21; I 3.31 2.19 2.22; I 1.08 8.25 2.22"}}], "denser_layers": "With 8 copies PET-MAD's relaxations left no such layer: a copy rose out of contact with the slab (46 starts); two copies came within bonding distance (18 starts). DFT didn't try that count. So the last row is where the search ended, and a real layer may saturate before or after it.", "whether_the_methods_agree_on_further_copies": {"margin_eV": 0.05, "on_each_member's_sign": {"agree": 5, "disagree": 2}, "on_each_pair's_order": {"agree": 14, "disagree": 2, "too_close_to_tell": 5}}, "doubts": ["Some of these results are doubtful; see the notes after them."], "notes_on_the_results": {"doubts": ["The layer of 7 changes the cell's moment by +0.2 μB in rev-vdW-DF2, but by +2.3 in r²SCAN+rVV10, so their magnetic states may differ."]}, "run_times": ["a search for a fragment's layers with the learned potential PET-MAD (72 atoms): 825 s on 16 vCPUs (AMD EPYC).", "anneals by molecular dynamics, and relaxations with a learned potential, and not DFT, 7 runs (65 to 71 atoms): 90 to 142 s each on one shared H100.", "relaxations with a learned potential, and not DFT, 7 runs (65 to 71 atoms): 1 to 2 s each on one shared H100.", "rev-vdW-DF2 relaxation of a slab in our DFT code, 27 runs (64 to 71 atoms): 82 to 553 s each on 16 vCPUs (AMD EPYC, Intel Xeon).", "rev-vdW-DF2 single point on a slab in our DFT code, with a search for lower electronic states, 9 runs (64 to 71 atoms): 131 to 507 s each on 16 vCPUs (AMD EPYC, Intel Xeon).", "r²SCAN+rVV10 single point on a slab in our DFT code, with a search for lower electronic states, 8 runs (64 to 71 atoms): 241 to 874 s each on 16 vCPUs (AMD EPYC, Intel Xeon).", "optB88-vdW single point on a slab in our DFT code, with a search for lower electronic states, 8 runs (64 to 71 atoms): 168 to 442 s each on 16 vCPUs (AMD EPYC, Intel Xeon).", "RPBE single point on a slab in our DFT code, with a search for lower electronic states, 8 runs (64 to 71 atoms): 105 to 421 s each on 16 vCPUs (AMD EPYC, Intel Xeon).", "rev-vdW-DF2 force constants of an adsorbate by finite differences in our DFT code, 7 runs (65 to 71 atoms): 107 to 400 s each on 16 vCPUs (AMD EPYC, Intel Xeon)."]}